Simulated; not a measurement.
{"formula": "SnGeTe2", "space_group": "Pnma", "property": "point defect", "of": {"defect": "Te vacancy", "site_is_one_of": [["Te", "4c", 0.1172, 0.25, 0.4266], ["Te", "4c", 0.3943, 0.25, 0.6592]]}, "method": {"name": "DD-RSH-CAM supercell at one k-point, with the atoms held where r²SCAN+rVV10 left them after a search in PBEsol, and corrected for its size", "program": "VASP 6.6.1, with our DFT code for the band gap and the permittivities, and pydefect 0.10.1 for the correction", "known_error": "Seven anion vacancies' levels were 0.2 eV from measured ones on average."}, "caution": "The crystal's structure or ground state is in some doubt; see the notes after the results.", "structure": {"cell": {"a": 6.444, "b": 4.175, "c": 19.996}, "sites": [["Sn", "4c", 0.156, 0.25, 0.057], ["Ge", "4c", 0.3279, 0.25, 0.8365], ["Te", "4c", 0.1172, 0.25, 0.4266], ["Te", "4c", 0.3943, 0.25, 0.6592]], "relaxed_in": "r²SCAN+rVV10", "starting_structure": "a calculated one from the Alexandria database"}, "values": {"host_band_gap_eV": 0.51, "stable_charges": [2, 0], "further_charges_may_be_stable": true, "transition_levels": [{"charges": "+2/0", "above_valence_band_eV": 0.19, "below_conduction_band_eV": 0.32}]}, "ground_state": {"method": "r²SCAN+rVV10", "program": "our DFT code", "energy_above_hull_meV_per_atom": 109, "magnetic_order": "none"}, "notes_on_the_results": {"notes": ["Charges from +2 to 0 were calculated, in a supercell of 64 atoms whose images lie 10.5 Å apart. There, at one mean-value k-point, away from Γ, VASP relaxed eight defect structures with PBEsol, and then, with r²SCAN+rVV10, the best at each charge that the defect held. A relaxation stops, often at its first step in the second functional, once it is predicted to gain under 4 meV more in the first or 8 meV in the second, and that gain is counted. One that runs out of steps may have up to 50 meV left. The size correction (after Kumagai and Oba) uses a static permittivity taken as 14 to 32 by axis. In our DFT code's perturbation theory with r²SCAN a polar vibration is too near zero in frequency to fix the permittivity, and that vibration is taken as real and very soft.", "VASP then ran DD-RSH-CAM on three of the defect's structures and on the perfect cell, with the atoms held. Those are the states that were stable in r²SCAN or might become so, and the hybrid hasn't tested any other charge. The valence-band top is the perfect cell's highest level, moved by r²SCAN's step from its k-point to the true top, and the gap of 0.5 eV is DD-RSH-CAM's by our DFT code. These values leave out spin–orbit coupling, which narrows the ground state's gap by 0.08 eV. DD-RSH-CAM's share of exact exchange falls from 100% at short range to 7% at long range, which is the inverse of the crystal's electronic permittivity, and is half way between at 0.4 Å.", "As the Fermi level rises through the gap, the defect's charge goes from +2 to 0. (+2/0) lies 0.19 eV above the valence-band top and 0.32 eV below the conduction-band bottom. It takes more than one electron at once (negative U), and there the charge +1 lies at most 0.19 eV higher (as 0 with a free hole). No negative state was found to be stable in the gap.", "Counting from the valence-band top, the study from r²SCAN+rVV10's energies, in HSE06's gap of 0.6 eV, has (+2/0) at 0.13 eV. That puts (+2/0) 0.46 eV below HSE06's conduction-band bottom.", "At a charge of +2, its nearest Ge (at first 2.80 Å away) moves about 0.65 Å outwards, and its 2 nearest Sn (at first 2.94 Å away) move about 0.35 Å outwards. At a charge of 0, its nearest Ge (at first 2.80 Å away) moves about 0.85 Å inwards, and its 2 nearest Sn (at first 2.94 Å away) move about 0.3 Å inwards.", "It didn't settle on every site, so a lower one may have been missed. No run was made at a negative charge, since the search stops where PBEsol shows no level of the defect's own for more electrons, so such a state isn't ruled out. That near the valence-band top, and at so high a charge, (+2/0) may not lie in the gap at all, given the error of the correction for the cell's size.", "The remaining notes are on the crystal's structure and ground state.", "Another structure of this formula, one from Alexandria in space group R-3m, lies 73 meV per atom below the crystal.", "In r²SCAN+rVV10, a gap as narrow as this crystal's is often half the real one, or less."]}, "run_times": {"this_property": ["Our DFT code, r²SCAN DFPT permittivity and Born charges with their ground state (16 atoms, 80 k-points, 198-point k-mesh for the density and further k-points of its own for the field's response): 3.0 min on 16 vCPUs (AMD EPYC).", "Our DFT code, RPA@r²SCAN dielectric matrix at one q-point with its ground state (16 atoms, 2 k-points, 2,244 empty bands, 100 eV screening cutoff): 86 s on 16 vCPUs (AMD EPYC).", "Our DFT code, DD-RSH-CAM single point (16 atoms, 30 k-points): 3.1 min on 32 vCPUs (AMD EPYC).", "Our DFT code, DD-RSH-CAM's screened stand-in single point with band energies, 3 runs (16 atoms, 30 k-points): from 5.4 min (bands at 4 k-points) to 8.2 min (bands at 15 k-points) on 32 vCPUs (AMD EPYC), summing to 22 min.", "Our DFT code, r²SCAN single point, 2 runs (16 atoms): 15 s (18 k-points) and 26 s (80 k-points) on 4 vCPUs (AMD EPYC).", "Our DFT code, r²SCAN single point with band energies, 5 runs (16 atoms, 48 k-points): from 13 s (bands at 30 k-points) to 24 s (bands at 44 k-points) on 16 vCPUs (AMD EPYC), summing to 86 s.", "Our DFT code, HSE06 single point with band energies (16 atoms, 30 k-points, bands at 4 k-points): 3.4 min on 32 vCPUs (AMD EPYC).", "Our DFT code, r²SCAN single point with band energies (16 atoms, 50 k-points, bands at 4 k-points): 23 s on 4 vCPUs (AMD EPYC).", "Our DFT code, r²SCAN DFPT Γ-point phonons, permittivity and Born charges with their ground state (16 atoms, 80 k-points, 198-point k-mesh for the density and further k-points of its own for the field's response): 4.2 min on 16 vCPUs (AMD EPYC).", "Our DFT code, r²SCAN DFPT Γ-point phonons with their ground state (16 atoms, 280 k-points): 5.8 min on 16 vCPUs (AMD EPYC).", "pydefect, finite-size charge corrections, 16 runs: 2 to 7 s each on 4 vCPUs (AMD EPYC), summing to 45 s.", "Its runs, timed or not, include those on the perfect crystal, and the semilocal search for the defect's structures."]}}